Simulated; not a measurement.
{"what": "Modifying a surface, as before an etch: added HBr, on bare α-quartz SiO₂(0001), closed by siloxane bridges", "coverage": "4 HBr molecules in the cell, which is 2.8 per nm², or 4/7 for each (1×1) cell of the unreconstructed face", "series": "The coverage changes, through 1, 2, 4, 5, 7 and 10 in the cell.", "method": "Plane-wave PAW DFT in our DFT code, with a smooth cutoff centred on 570 eV, a Γ-centred 2×2 mesh, a dipole correction, and Gaussian smearing of 0.02 eV, extrapolated to zero. Slabs and gases were relaxed in r²SCAN+rVV10. RPBE, rev-vdW-DF2 and HSE06 are single points on the r²SCAN+rVV10 structures and lattice, and of those only rev-vdW-DF2 has dispersion. The cell keeps the untreated lattice, so a modified layer can be strained. Energies have no zero-point, thermal or spin–orbit terms, and none is a barrier. Each slab's energy had a search for lower electronic states, spin-polarised ones included (a lighter one in HSE06). Each gas is the lowest of a few shapes, in each functional's own lowest spin, which needn't be the measured ground state.", "starting_surface": "H₁₄O₇₇Si₃₅, over 143.6 Å². The slab was cut from the bulk crystal, with five planes of Si. Its lowest layers are held at the bulk's places, and their cut bonds are capped with OH. Its top was annealed with the learned potential PET-MAD-S 1.6, and r²SCAN+rVV10 then chose among several forms. Its highest filled level lies at its back.", "search": "Basin hopping with short anneals, on the learned potentials PET-MAD-XS and PET-MAD-S (1.6), which have no spin, tried 7,394 structures, with the added atoms on the surface, in its bonds and beneath it. From the lowest, 400 more were tried on another learned potential. The lowest structures at a lower coverage (repeated at other sites), at a neighbouring coverage (after a further search) and with other added elements were also tried here, first on a learned potential. The structure shown was missed by this coverage's own search, and made by repeating a lower coverage's changes at other sites. The surface's own atoms could move, but none was added or lost. A structure didn't count if a molecule had come off (but for a hydride that hydrogen bonds hold), if two like added atoms had bonded, if one lay among the held atoms, or if it stood over 6 Å above the starting top. DFT calculated 23 of them and relaxed 18, with PET-MAD-S choosing the optimiser's steps. The lowest in this cell needn't be the real surface's form, nor one that it can reach.", "known_errors": "This surface's values haven't been checked against measurements. On elemental metals, r²SCAN+rVV10 overbound 14 measured adatoms by a mean 12% of their bonds (0.41 eV), and RPBE erred by 5%. Against nine measured enthalpies of reactions among main-group gases, the bare electronic energies were off by a mean 2% (0.16 eV) in r²SCAN+rVV10, 8% in RPBE, 5% in rev-vdW-DF2 and 2% in HSE06. Against four of tungsten's fluorides, which also lack spin–orbit coupling, r²SCAN+rVV10 overbound by a mean 7% (0.9 eV). Removal energies haven't been checked against measurements, and aren't etch rates. They can jump by several eV between coverages, with how well the hole heals. Of about 1,600 whose remaining atoms another calculation also reached, a fifth were over 10% lower with the rest in its lowest known form. RPBE's removal energies can be far below the others'. In one test each on Si, TiN and HfO₂, relaxing the slabs in RPBE at its own volume raised them by 1, 5 and 19% (up to 0.65 eV), which closed under a fifth of that difference. A second search, twice as hard and from another seed, ended over 0.05 eV a cell above or below the first in 3 of 78 plain overlayers, and in 33 of 76 rebuilt layers. Those 33 differed by a median 3% of the mean reaction energy (0.04 eV), and four by over 10%. On the same structures and one k-point, VASP differed from our DFT code by a mean 0.7% in both 173 reaction energies (0.01 eV) and 100 removal energies (0.03 eV). Lower structures can still have been missed. A rebuilt layer's shift of levels depends on the structure that its search ended in, which all the methods share. In 76 such layers a second search moved it by a mean 22% (0.24 eV) in r²SCAN+rVV10, and by up to 2 eV, with a change of sign. It moved 78 plain overlayers' shifts by a mean 4%, and seven of those by 0.05 to 0.5 eV.", "lowest_structure_in_r²SCAN+rVV10": "Back bonds broken in the cell: 4. Added atoms that lie beneath a neighbour, other than H on N, O or a halogen: 0. Atoms other than H, N, O, S and halogens that lie over 1.2 Å from the starting places that they best match: 4 Si (up to 1.4 Å). Still whole: 0 of the 4 HBr.", "reaction_energies_eV (negative is downhill)": [{"reaction": "HBr(g) → HBr(surface, split or whole)", "mean_from_the_starting_surface": {"r²SCAN+rVV10": -0.69, "RPBE": -0.48, "rev-vdW-DF2": -0.69, "HSE06": -0.53}, "methods_on_its_sign": "they agree", "mean_from_2_to_4_in_the_cell": {"r²SCAN+rVV10": -0.62, "RPBE": -0.38, "rev-vdW-DF2": -0.62, "HSE06": -0.43}}], "taking_off_an_atom": {"about": "The energy to take one atom of the surface into the gas, alone or with ligands from within 5 Å. PET-MAD-S ranked up to 12 unlike atoms that have enough within that reach, mostly with only their own and the nearest others, and DFT relaxed what the easiest of those left behind. That had no further search, so each value is an upper bound on its reaction's energy in this cell. A lone atom was taken from a modified site. Bonds and moves are net changes, since a like atom can drop into the hole. Only these products were tried.", "from_this_surface": [{"leaves_as": "H₂O(g)", "its_unpaired_electrons_in_r²SCAN+rVV10": 0, "energy_eV": {"r²SCAN+rVV10": 1.68, "RPBE": 0.57, "rev-vdW-DF2": 1.41, "HSE06": 1.22}, "methods_on_the_sign": "they agree", "bonds_cut": {"Si–O": 1, "O–H": 1}, "net_bonds_gained_by_the_rest": {"Si–O": 1}, "its_ligands": "It had 1 of its 2 ligands, and took 1 from other atoms.", "atoms_tried": 12, "largest_move_of_the_rest_Å": 1.09}]}, "the_modified_layer": {"about": "All in r²SCAN+rVV10, as means over each group. For the surface's own atoms, two numbers are the values before and after the modification. Bonds are judged by distance. A back bond joins two of the starting surface's atoms, other than H and terminal groups, and counts as broken once it's 25% longer or another atom has gone into it. ICOHP (more negative for a stronger covalent bond, and not a bond energy) and the bond order ICOBI come from our DFT code's own, still provisional projection, and compare only between bonds of the same elements. Bader's charges are left out where their basins are in doubt. Löwdin's depend on the projection, and show only trends.", "added_atoms": [{"atoms": "4 Br, bonded to 1 Si", "height_over_those_Å": 2.14, "Bader_charge_e": -0.73, "Löwdin_charge_e": -0.17, "Br–Si": {"length_Å": 2.18, "ICOHP_eV": -7.58, "ICOBI": 0.96}}, {"atoms": "4 H, bonded to 1 O", "height_over_those_Å": 0.21, "Bader_charge_e": 0.64, "Löwdin_charge_e": 0.39, "H–O": {"length_Å": 0.97, "ICOHP_eV": -9.6, "ICOBI": 0.73}}], "lowest_and_highest_added_atom_over_the_starting_top_Å": [-2.63, 2.85], "mean_distance_to_the_nearest_like_added_atom_Å": {"H": 4.66, "Br": 4.48}, "the_surface's_atoms": [{"atoms": "4 O, bonded to 1 H of the added atoms", "rise_Å": -0.54, "Bader_charge_e": [-1.68, -1.49], "change_of_Löwdin_charge_e": 0.06, "back_bonds_an_atom": {"before": 2.0, "kept": 1.0, "broken": 1.0}, "kept_back_bonds": {"to": "Si", "length_Å": [1.623, 1.602], "ICOHP_eV": [-8.95, -9.52], "ICOBI": [0.75, 0.826]}}, {"atoms": "4 Si, bonded to 1 Br of the added atoms", "rise_Å": 1.32, "Bader_charge_e": [3.35, 3.25], "change_of_Löwdin_charge_e": -0.2, "back_bonds_an_atom": {"before": 4.0, "kept": 3.0, "broken": 1.0}, "kept_back_bonds": {"to": "O", "length_Å": [1.607, 1.612], "ICOHP_eV": [-9.12, -8.76], "ICOBI": [0.758, 0.748]}}], "broken_back_bonds_in_the_cell": 4}, "levels_eV": {"about": "The edges are the highest filled and lowest empty levels on the mesh, from the vacuum over the top face. The whole slab's are often states of its untreated back, so the upper half's take only levels with a third or more of their weight above about the starting slab's middle, and can jump by 1 eV or more as a level crosses that share. They are a thin slab's, which may be surface states, and aren't the bulk's ionisation energy or electron affinity.", "edges": {"r²SCAN+rVV10": {"before": {"whole_slab": [-8.75, -2.26], "upper_half": [-8.84, -1.56]}, "after": {"whole_slab": [-7.91, -2.01], "upper_half": [-7.91, -2.01]}}, "HSE06": {"before": {"whole_slab": [-9.69, -1.99], "upper_half": [-9.74, -1.36]}, "after": {"whole_slab": [-8.48, -1.71], "upper_half": [-8.48, -1.71]}}}, "rise_of_the_vacuum_level_over_the_held_atoms'_potential": {"r²SCAN+rVV10": -0.31, "RPBE": -0.29, "rev-vdW-DF2": -0.35, "HSE06": -0.33}}, "other_structures": {"others_that_r²SCAN+rVV10_relaxed_to_within_0.01_to_0.2_eV_a_cell": 1}, "structure": {"about": "Relaxed in r²SCAN+rVV10, in Cartesian Å, and without its 49 deepest atoms.", "cell": [[12.878, 0.0, 0.0], [-6.439, 11.153, 0.0], [0.0, 0.0, 27.0]], "added": ["Br -1.03 5.76 12.79", "Br 0.22 1.08 12.76", "Br 7.62 7.53 12.75", "Br -1.95 10.33 12.73", "H -0.32 2.38 7.37", "H 7.10 8.82 7.36", "H -1.40 7.04 7.31", "H 4.11 0.66 7.30"], "others": ["Si -0.71 6.09 10.66", "Si -1.65 10.81 10.63", "Si 0.27 1.34 10.60", "Si 7.63 7.74 10.58", "O 6.15 0.51 10.43", "O 0.65 6.91 10.41", "O 1.56 2.20 10.16", "O -3.96 8.60 10.12", "O 6.30 8.48 10.09", "O 3.54 0.51 10.09", "O -1.04 2.10 10.09", "O -1.97 6.89 10.04", "O 9.83 3.72 9.96", "O 4.27 10.12 9.94", "O 5.21 5.37 9.90", "O 7.71 6.28 9.88", "O -6.09 11.04 9.88", "O -0.58 4.68 9.87", "O 7.22 3.71 9.81", "O 1.64 10.02 9.76", "O 2.58 5.24 9.75", "O -1.52 9.46 9.74", "O 8.50 1.44 9.69", "O 3.01 7.83 9.63", "O 3.99 3.06 9.62", "Si 5.79 9.86 9.45", "Si -1.55 3.48 9.44", "Si 7.40 0.29 9.44", "Si 2.95 1.85 9.44", "Si -2.55 8.26 9.43", "Si 1.91 6.67 9.42", "Si 6.70 5.16 9.33", "Si 8.55 2.99 9.27", "Si 3.01 9.39 9.23", "Si 3.95 4.62 9.21", "O 6.99 0.33 7.90", "O 1.48 6.69 7.88", "O 2.74 1.64 7.84", "O -2.71 8.06 7.83", "O 5.75 9.72 7.82", "O -1.60 3.33 7.81", "O 6.65 5.11 7.72", "O 8.71 3.16 7.65", "O 3.17 9.59 7.61", "O 4.08 4.78 7.58", "O 7.58 7.98 7.28", "O 0.16 1.55 7.24", "O -0.95 6.24 6.99", "O -1.87 11.02 6.98", "Si 10.05 3.06 6.75", "Si 4.53 9.44 6.74", "Si 5.46 4.68 6.71", "Si -3.83 7.85 6.66", "Si 1.64 1.45 6.65", "Si -0.31 11.02 6.62", "Si 0.61 6.25 6.61", "O 5.54 3.16 6.15", "O 0.01 9.51 6.15", "O 0.91 4.73 6.14", "O 4.60 7.95 6.13", "O 10.11 1.58 6.12", "O -4.68 11.10 6.09", "O 9.15 6.36 6.09", "O 10.22 4.08 5.52", "O 4.72 10.46 5.51", "O 2.02 2.49 5.48", "O -3.48 8.87 5.46", "O 5.59 5.65 5.44", "O 6.58 0.88 5.42", "O 1.07 7.24 5.41", "Si -3.97 10.30 4.89", "Si 1.54 3.93 4.89", "Si 0.63 8.71 4.89", "Si 6.14 2.33 4.89", "Si 5.22 7.11 4.89", "Si 10.74 0.74 4.89", "Si -3.05 5.52 4.89"]}, "run_times": ["r²SCAN+rVV10 relaxation of the starting surface in our DFT code, with other functionals' single points (126 atoms): 661 s on 16 vCPUs (AMD EPYC).", "r²SCAN+rVV10 relaxations of a gas in our DFT code, with other functionals' single points, 2 runs (2 to 3 atoms): 320 to 800 s each on 8 vCPUs (AMD EPYC).", "relaxations with the treatment undone, on the learned potential PET-MAD-S (1.6): 37 s on 16 vCPUs (AMD EPYC 9755).", "HSE06 single points in our DFT code, from r²SCAN+rVV10's states (126 atoms): 1,270 s on 32 vCPUs (Intel Xeon).", "basin hopping on the learned potentials PET-MAD-XS and PET-MAD-S (1.6), 3 runs (134 atoms): 2,133 to 3,221 s each on 16 vCPUs (AMD EPYC, Intel Xeon).", "random changes to structures, with no calculation, 2 runs: 9 to 10 s each on 4 vCPUs (AMD EPYC).", "relaxations with a learned potential, and not DFT, 6 runs (134 atoms): 1 to 34 s each on one shared H100.", "r²SCAN+rVV10 relaxations of a coverage's candidates in our DFT code, with other functionals' single points, 3 runs (134 atoms): 686 to 3,115 s each on 16 vCPUs (AMD EPYC 9755, Intel Xeon 6975P-C).", "r²SCAN+rVV10 relaxations of the surfaces that products leave behind, in our DFT code, with other functionals' single points (131 atoms): 385 s on 16 vCPUs (AMD EPYC).", "HSE06 single points in our DFT code, from r²SCAN+rVV10's states (134 atoms): 83 s on one H100."]}